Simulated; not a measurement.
{"formula": "In3CrF6", "space_group": "Fm-3m", "property": "Bader charges", "method": {"name": "r²SCAN+U (U = 1 eV on Cr), with Bader's analysis of the density", "program": "our DFT code", "known_error": "In our tests on over 100 crystals, our DFT code's and VASP's mean charges of an element differed by 0.01 e in the median, and by about 0.3 e at most, in perchlorates, where our DFT code's match a calculation with all the electrons."}, "notes": ["Sites are numbered by element in the order of the structure's list, and are given only where an element's atoms differ by 0.05 e or more.", "A Bader charge is not an oxidation state: in a salt it's usually smaller, and in an alloy it also counts how the atoms share the space.", "Our own script averages the atoms' charges, and gives any maximum of the density on a bond between two like atoms of a non-metal or metalloid to those atoms.", "The remaining notes are on the crystal's structure and ground state.", "In our tests on five chlorides and bromides, the gap in r²SCAN with a U was up to 1.5 eV too narrow. We have tested no fluoride, whose gap may be several eV too narrow.", "r²SCAN+U can choose the wrong magnetic order, or give one to a crystal that really has none."], "caution": "The crystal's structure or ground state is in some doubt; see the notes after the results.", "structure": {"cell": {"a": 8.894}, "sites": [["In", "4a", 0, 0, 0], ["In", "8c", 0.25, 0.25, 0.25], ["Cr", "4b", 0.5, 0.5, 0.5], ["F", "24e", 0.2846, 0, 0]], "relaxed_in": "r²SCAN+U (U = 1 eV on Cr)", "starting_structure": "a calculated one from the Alexandria database"}, "values": {"mean_charges_e": {"In": 0.95, "Cr": 2.02, "F": -0.81}, "charges_of_unlike_sites_e": {"In1": 1.06, "In2": 0.9}, "mean_basin_volumes_Å3": {"In": 26.9, "Cr": 7.4, "F": 14.6}}, "ground_state": {"method": "r²SCAN+U", "program": "our DFT code", "energy_above_hull_meV_per_atom": 94, "magnetic_order": "antiferromagnetic"}, "notes_on_the_results": {"notes": ["The remaining notes are on the crystal's structure and ground state.", "Another structure of this formula, one from Alexandria in space group R-3, lies 73 meV per atom below the crystal."]}, "run_times": {"this_property": ["Our DFT code, r²SCAN+U single point with Bader charges (20 atoms, 108 k-points, spin-polarised): 21 s on 16 vCPUs (AMD EPYC)."]}}